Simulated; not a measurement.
{"formula": "ZnMn5Cl12", "space_group": "C2/m", "property": "refractive index and optical absorption", "method": {"name": "r²SCAN+U+rVV10 by independent particles, moved to HSE06's gap, without excitons, local fields, phonons or spin–orbit coupling", "program": "dft", "known_error": "We have no test on magnets, and in our tests on 54 other crystals with direct gaps over 1.2 eV, it missed the refractive index measured below the gap by 3% on average."}, "notes": ["In a magnet one shift for all transitions is crude, and those within an ion's own shell, which colour many such crystals, are missing. Local fields would lower the index and the absorption most for light polarised perpendicular to its layers. In our tests on four layered semiconductors, that index less the one within the layers was 0.2 to 0.6 too high, so a large birefringence may be half the real one, and a small one many times too small or of the wrong sign.", "The onsets share the error of HSE06's gap. We have no test on such salts of divalent manganese, and in our tests on ten ionic halides without moments, to which it gave 4 to 6 eV, HSE06 was 1.1 to 2.6 eV narrower than the measured band gap.", "Coordinates of k are in the reciprocal axes of the conventional cell.", "The remaining notes are on the crystal's structure and ground state.", "In our tests on five chlorides and bromides, the gap in r²SCAN with a U was up to 1.5 eV too narrow.", "r²SCAN+U+rVV10 can choose the wrong magnetic order, or give one to a crystal that really has none."], "caution": "The crystal's structure or ground state is in some doubt; see the notes after the results.", "values": {"refractive_index_at_long_wavelengths": 1.83, "electronic_permittivity": 3.34, "refractive_index_at_589_nm": 1.86, "refractive_index_at_589_nm_by_polarisation": {"perpendicular to the ab plane": 1.82, "along a": 1.87, "along b": 1.87}, "birefringence_at_long_wavelengths": 0.047, "birefringence_at_589_nm": 0.051, "abbe_number": 41, "onset_of_direct_absorption_at_1_per_μm_eV": 5.49, "onset_above_band_gap_eV": 0.9, "onset_of_direct_absorption_at_10_per_μm_eV": 6.39, "direct_absorption_at_589_nm_per_μm": 0, "efficiency_of_an_ideal_solar_cell_0.5_μm_thick_by_direct_absorption_percent": 0.0}, "structure": {"cell": {"a": 6.347, "b": 10.994, "c": 11.812, "beta": 79.68}, "sites": [["Zn", "2a", 0, 0, 0], ["Mn", "2d", 0, 0.5, 0.5], ["Mn", "4g", 0, 0.3333, 0], ["Mn", "4h", 0, 0.1667, 0.5], ["Cl", "4i", 0.2072, 0, 0.3793], ["Cl", "4i", 0.3635, 0, 0.8821], ["Cl", "8j", 0.1228, 0.1621, 0.1179], ["Cl", "8j", 0.2068, 0.3332, 0.3792]], "relaxed_in": "r²SCAN+U+rVV10 (U = 1.7 eV on Mn)", "starting_structure": "a guess, made by putting other elements into another crystal's structure, and relaxing or resizing it with learned potentials"}, "ground_state": {"method": "r²SCAN+U+rVV10", "program": "dft", "energy_above_hull_meV_per_atom": 5, "magnetic_order": "ferrimagnetic", "kind_of_order_is_decided_in_this_method": false}, "notes_on_the_results": {"notes": ["Every transition is moved up by 0.81 eV, which makes the least direct gap 4.73 eV, as in HSE06. The band gap in HSE06 is 4.58 eV, and without phonons nothing is absorbed between the two. The calculated cell is nearly 3 copies of a smaller one, whose bands it folds together, so the least direct gap here may be an indirect gap of that smaller cell.", "The transition across r²SCAN+U+rVV10's least direct gap, at a point near k = (0.67, 0, 0.33) in this cell's folded zone, is forbidden or nearly so: its Kane energy 2|p|²/m is under 0.01 eV. The first transition at that point whose mean Kane energy is 1 eV or more lies 2.04 eV higher.", "Direct absorption that is under 1 per μm, but can still matter in a thick piece, begins at the least direct gap of 4.73 eV.", "Some polarisation reaches 1 per μm at 5.28 eV, and at 5.86 eV all of them do, a spread of 0.57 eV. The first polarisation lies perpendicular to the ab plane and the last along b, 90° apart. In between, the strongest absorption falls back to 1.2 per μm, at 5.82 eV.", "Up to 12 eV, the mean ε₂, smoothed by 0.1 eV, has peaks of 4.5 at 8.8 eV and 5.4 at 10.8 eV.", "The remaining notes are on the crystal's structure and ground state.", "The magnetic order is undecided, since the lowest states are too close to rank with confidence.", "The gap depends on the order: in r²SCAN+U+rVV10 and on the same k-points, another state, with opposed spins and no net moment, has a gap that is 0.40 eV wider."]}, "run_times": {"this_property": ["HSE06 single point with band energies (18 atoms, 12 k-points, bands at 7 k-points, spin-polarised): 47 s on 16 vCPUs (Intel Xeon).", "r²SCAN+U+rVV10 single point with independent-particle optics (18 atoms, 96 k-points, 189 bands, k·p interpolation between the k-points, spin-polarised): 2.6 min on 16 vCPUs (Intel Xeon).", "r²SCAN+U+rVV10 single point with independent-particle optics (18 atoms, 96 k-points, 1 k-point for the optics, 64 empty bands, spin-polarised): 1.9 min on 16 vCPUs (Intel Xeon).", "Together these used 84 vCPU-minutes."]}}